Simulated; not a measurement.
{"material": "amorphous SiO₂/largely crystalline HfO₂ with an oxide layer of 75% Mg and 25% Sr", "family": "dipole layers between amorphous silica and largely crystalline hafnia", "design": {"dopant": "Sr", "codopant": "Mg", "share": 75}, "added_cations_1e14_per_cm2": {"Mg": 5.44, "Sr": 1.81}, "method": "Learned potentials made this structure. NEP89 quenched the two films, and PET-MAD relaxed them, and then, with every mass set to 25 u, melted the middle of the stack at 5000 K, held it at 3200 K for 4.5 ps, cooled it to 1400 K in 9 ps and then to 100 K, and relaxed it. r²SCAN at 500 eV (PAW, Γ point, dipole correction) then relaxed it for up to 12 steps, towards 0.12 eV/Å. Atoms tagged 0 stayed where the potentials put them, and those tagged 2 moved as one body. The undoped stacks' and crystalline oxides' values were calculated beforehand in the DFT code, with the same PAW files. A threshold shift is the vacuum step of a blank, which is the same stack with a layer of HfO₂, less this stack's.", "check_against_measurements": "This method missed its check: for six elements, differences between mean shifts were 0.32 V off, where 0.25 was allowed and predicting no change gives 0.44. That supports a large change's direction, and not its size. The other quantities are unchecked. Measured with Sr alone, in other stacks: the most negative of five caps of unknown dose (Kirsch et al., Applied Physics Letters, 2008), whose shifts were 0.25 to 0.6 V in size (Sivasubramani et al., VLSI Symposium 2007).", "limits": "There is no silicon channel, gate metal or fixed charge, and the layer was put at the interface by hand. The potentials have no explicit long-range electrostatics. PET-MAD's energies favour large dipoles more than r²SCAN's do, so it probably exaggerates differences between layers. The slab's free faces can set its gap. The melt's height is fixed by an assumed volume for each oxide, which the added thickness mostly repeats.", "note": "This is one small glass. Its step scatters from glass to glass by 0.6 to 1.2 V, depending on the layer, so only the mean of many is a prediction. A state's shares are as the DFT code divides it among the atoms, and another division would give other shares.", "zero_of_the_shifts": "The blank only adds HfO₂ to HfO₂, which should shift nothing, yet its vacuum step lies 0.26 ± 0.05 V from that of the stack with no layer, for an unknown cause. So the zero of these shifts is unsure by about that much, and those from the blank were mostly more negative than the measured ones.", "threshold_shift_of_all_cells_V": {"mean": -0.595, "standard_error": 0.08, "cells": 128, "mean_from_the_stack_with_no_layer": -0.33}, "r2SCAN": {"vacuum_step_hafnia_less_silica_eV": -0.325, "slab_gap_eV": 4.097, "highest_filled_state_shares": {"O": 0.94, "Si": 0.0, "Hf": 0.03, "Mg": 0.01, "Sr": 0.01}, "lowest_empty_state_shares": {"O": 0.66, "Si": 0.15, "Hf": 0.05, "Mg": 0.12, "Sr": 0.02}, "threshold_shift_V": -1.32, "largest_force_left_eV_per_angstrom": 0.108, "dopants": {"Mg": {"effective_coordination_number": 3.77, "oxygen_bond_angstrom": 1.978, "share_of_its_oxygens_on_Si": 0.53, "share_of_its_oxygens_on_Hf": 0.47}, "Sr": {"effective_coordination_number": 5.31, "oxygen_bond_angstrom": 2.514, "share_of_its_oxygens_on_Si": 0.33, "share_of_its_oxygens_on_Hf": 0.75}}, "Si_O_Si_bridges": 43, "oxygens_on_one_Si": 10, "O_O_bonds": 0}, "structure_from_the_learned_potentials": {"cell_angstrom": [10.5, 10.5, 28.0], "elements": "O Si Si O O Si Si O O Si O O Si O O O O O Si O O O O O O O O O Si O O Si O O O Si Si O O O Si O O O Si O O Si O O Si Si Si O Si O O O O Si O O Si Si Si O Si Si O O O O O O Hf O Hf Hf O O O O Hf Hf O Hf O O O O O O Hf Hf O O Hf Hf O O Hf O O Hf Hf O O O O Hf Hf O O Hf O O Hf O O O O O Hf O O Hf O Hf O Hf O O O O Hf O O O Hf O O O O Hf Mg Mg Mg Mg Mg O O O Sr Sr O O O Mg O O", "tags": "0111010000010110100011110101010100000000111101111010001110010101110110011122112221212211122212112211221222211112112111221212121112222212112211211111111111111111", "positions_angstrom": [[0.079, 10.281, 7.516], [8.159, 2.865, 11.557], [8.362, 5.603, 10.495], [1.223, 3.748, 9.718], [1.404, 2.57, 7.312], [6.95, 3.465, 8.972], [5.028, 10.358, 6.88], [2.867, 2.865, 5.202], [10.083, 4.404, 7.536], [9.795, 4.608, 5.924], [2.537, 8.238, 8.285], [7.9, 2.552, 9.924], [1.362, 2.436, 5.691], [7.948, 10.182, 13.046], [5.503, 0.168, 11.064], [9.0, 10.304, 5.357], [7.63, 6.604, 11.521], [5.268, 10.115, 8.46], [1.043, 3.939, 8.112], [8.203, 4.44, 5.573], [9.164, 9.026, 9.183], [8.947, 4.394, 11.493], [1.634, 1.709, 11.292], [5.769, 8.024, 12.896], [4.459, 1.349, 6.577], [10.482, 10.234, 11.929], [0.972, 0.906, 5.3], [3.659, 8.914, 10.47], [0.024, 10.211, 5.879], [10.154, 0.316, 14.433], [4.045, 9.175, 6.348], [4.637, 4.608, 10.583], [6.815, 3.069, 7.356], [0.403, 8.743, 5.358], [2.076, 5.134, 7.717], [9.358, 0.05, 8.568], [3.682, 5.298, 7.939], [0.218, 3.483, 5.164], [10.279, 6.094, 5.475], [7.656, 1.917, 5.238], [2.241, 8.813, 9.729], [1.29, 5.521, 14.216], [9.545, 6.398, 9.791], [3.542, 3.583, 11.339], [0.621, 7.326, 6.098], [3.839, 5.473, 9.508], [6.747, 2.971, 12.234], [5.128, 9.518, 10.01], [6.031, 8.168, 10.23], [2.228, 7.192, 5.887], [9.36, 0.358, 12.998], [4.264, 2.882, 6.048], [7.805, 0.562, 6.102], [8.265, 0.832, 7.647], [0.64, 0.564, 10.716], [5.493, 3.454, 9.783], [7.45, 4.998, 9.279], [6.435, 10.212, 6.098], [4.238, 3.925, 7.306], [1.403, 6.497, 15.464], [4.31, 6.599, 7.186], [0.979, 7.905, 10.206], [3.308, 7.849, 6.896], [1.856, 3.287, 11.14], [10.202, 7.732, 9.183], [9.928, 1.025, 9.726], [7.058, 3.302, 5.786], [6.111, 7.208, 11.562], [1.66, 10.299, 9.741], [5.545, 3.432, 5.169], [0.199, 7.421, 7.682], [9.24, 1.943, 12.374], [1.638, 7.395, 18.794], [1.621, 9.47, 16.99], [4.2, 3.83, 21.31], [0.318, 3.832, 22.785], [5.823, 9.04, 18.552], [3.151, 7.373, 17.538], [5.615, 5.584, 20.827], [3.085, 5.579, 21.022], [2.76, 0.328, 22.833], [6.742, 2.877, 15.882], [6.863, 2.079, 22.411], [0.392, 5.557, 18.703], [8.337, 5.58, 21.023], [6.864, 9.078, 22.411], [0.126, 7.441, 15.503], [9.69, 0.4, 19.181], [9.454, 5.567, 17.324], [8.009, 7.328, 22.834], [5.568, 3.832, 22.782], [5.612, 2.082, 20.825], [3.076, 3.803, 17.378], [1.614, 9.077, 22.412], [9.284, 4.071, 14.872], [1.683, 3.909, 18.802], [1.614, 5.578, 22.413], [4.201, 7.33, 21.312], [9.431, 9.19, 17.223], [6.796, 8.535, 16.855], [1.614, 2.079, 22.411], [0.318, 0.332, 22.784], [7.016, 5.751, 16.796], [9.451, 3.83, 21.311], [9.45, 7.331, 21.311], [0.318, 7.334, 22.787], [0.363, 2.083, 20.827], [9.752, 3.839, 19.258], [6.952, 3.731, 18.502], [8.327, 7.332, 17.492], [5.862, 5.504, 18.616], [3.086, 9.078, 21.023], [5.014, 1.255, 13.632], [8.292, 3.94, 16.578], [8.009, 0.328, 22.833], [1.692, 0.324, 19.164], [5.038, 2.753, 14.918], [4.42, 3.799, 19.105], [2.759, 7.326, 22.835], [3.086, 2.081, 21.022], [7.009, 7.233, 19.003], [8.336, 9.08, 21.022], [2.998, 0.361, 17.71], [2.76, 3.829, 22.836], [2.985, 3.344, 15.34], [9.45, 0.33, 21.309], [4.43, 0.375, 19.196], [5.768, 2.105, 18.694], [4.395, 2.047, 17.11], [4.199, 0.33, 21.31], [5.568, 0.334, 22.783], [0.365, 5.584, 20.828], [8.336, 2.081, 21.021], [5.567, 7.333, 22.786], [0.427, 9.167, 18.713], [0.364, 9.083, 20.827], [4.18, 9.135, 17.308], [4.293, 5.573, 17.221], [6.865, 5.578, 22.412], [5.615, 9.083, 20.828], [4.492, 7.311, 19.115], [9.675, 7.393, 19.153], [8.01, 3.828, 22.835], [0.36, 2.163, 18.738], [10.174, 4.804, 13.287], [2.872, 4.513, 13.72], [8.552, 0.439, 17.557], [0.126, 9.323, 15.618], [5.196, 1.956, 11.766], [5.253, 5.771, 11.5], [1.771, 1.976, 17.199], [4.828, 4.488, 14.014], [5.434, 6.649, 15.017], [0.576, 2.436, 15.098], [6.826, 0.416, 18.367], [9.455, 2.216, 17.132], [1.285, 3.955, 12.453], [6.071, 10.055, 12.937], [2.883, 7.242, 15.473], [1.657, 5.595, 16.895]]}, "structure_after_r2SCAN": {"cell_angstrom": [10.5, 10.5, 28.0], "elements": "O Si Si O O Si Si O O Si O O Si O O O O O Si O O O O O O O O O Si O O Si O O O Si Si O O O Si O O O Si O O Si O O Si Si Si O Si O O O O Si O O Si Si Si O Si Si O O O O O O Hf O Hf Hf O O O O Hf Hf O Hf O O O O O O Hf Hf O O Hf Hf O O Hf O O Hf Hf O O O O Hf Hf O O Hf O O Hf O O O O O Hf O O Hf O Hf O Hf O O O O Hf O O O Hf O O O O Hf Mg Mg Mg Mg Mg O O O Sr Sr O O O Mg O O", "tags": "0111010000010110100011110101010100000000111101111010001110010101110110011122112221212211122212112211221222211112112111221212121112222212112211211111111111111111", "positions_angstrom": [[0.079, 10.281, 7.516], [8.075, 2.942, 11.499], [8.317, 5.663, 10.425], [1.172, 3.764, 9.712], [1.404, 2.57, 7.312], [6.905, 3.514, 8.949], [5.028, 10.358, 6.88], [2.867, 2.865, 5.202], [10.083, 4.404, 7.536], [9.795, 4.608, 5.924], [2.537, 8.238, 8.285], [7.856, 2.596, 9.877], [1.362, 2.436, 5.691], [7.874, 10.253, 12.89], [5.44, 0.218, 11.048], [9.0, 10.304, 5.357], [7.634, 6.696, 11.452], [5.268, 10.115, 8.46], [1.043, 3.939, 8.112], [8.203, 4.44, 5.573], [9.16, 9.035, 9.183], [8.865, 4.455, 11.42], [1.648, 1.734, 11.266], [5.732, 8.124, 12.802], [4.459, 1.349, 6.577], [10.442, 10.295, 11.879], [0.972, 0.906, 5.3], [3.65, 8.914, 10.478], [0.024, 10.211, 5.879], [10.015, 0.542, 14.312], [4.045, 9.175, 6.348], [4.612, 4.664, 10.581], [6.815, 3.069, 7.356], [0.403, 8.743, 5.358], [2.076, 5.134, 7.717], [9.358, 0.05, 8.568], [3.682, 5.298, 7.939], [0.218, 3.483, 5.164], [10.279, 6.094, 5.475], [7.656, 1.917, 5.238], [2.242, 8.827, 9.725], [1.147, 5.87, 13.888], [9.544, 6.407, 9.751], [3.482, 3.654, 11.307], [0.621, 7.326, 6.098], [3.806, 5.518, 9.501], [6.653, 3.058, 12.153], [5.106, 9.55, 10.007], [6.027, 8.211, 10.156], [2.228, 7.192, 5.887], [9.274, 0.453, 12.877], [4.264, 2.882, 6.048], [7.805, 0.562, 6.102], [8.265, 0.832, 7.647], [0.645, 0.601, 10.682], [5.443, 3.52, 9.737], [7.404, 5.057, 9.214], [6.435, 10.212, 6.098], [4.238, 3.925, 7.306], [1.186, 6.808, 15.175], [4.31, 6.599, 7.186], [0.973, 7.932, 10.202], [3.308, 7.849, 6.896], [1.804, 3.321, 11.134], [10.204, 7.748, 9.177], [9.943, 1.063, 9.681], [7.058, 3.302, 5.786], [6.112, 7.281, 11.502], [1.669, 10.318, 9.722], [5.545, 3.432, 5.169], [0.199, 7.421, 7.682], [9.169, 2.022, 12.265], [1.346, 7.733, 18.527], [1.387, 9.762, 16.788], [3.897, 4.212, 21.048], [0.015, 4.215, 22.522], [5.544, 9.417, 18.291], [2.864, 7.787, 17.278], [5.312, 5.967, 20.565], [2.783, 5.962, 20.76], [2.457, 0.711, 22.57], [6.514, 3.164, 15.764], [6.56, 2.461, 22.148], [0.115, 5.927, 18.445], [8.034, 5.963, 20.76], [6.561, 9.461, 22.148], [-0.119, 7.704, 15.21], [9.396, 0.762, 18.91], [9.194, 5.95, 17.059], [7.706, 7.711, 22.572], [5.266, 4.215, 22.52], [5.31, 2.465, 20.563], [2.788, 4.182, 17.156], [1.312, 9.46, 22.15], [9.07, 4.385, 14.673], [1.392, 4.286, 18.566], [1.311, 5.961, 22.151], [3.898, 7.713, 21.049], [9.163, 9.518, 16.964], [6.496, 8.873, 16.59], [1.311, 2.462, 22.148], [0.016, 0.715, 22.522], [6.752, 6.076, 16.575], [9.149, 4.212, 21.048], [9.148, 7.714, 21.048], [0.015, 7.717, 22.524], [0.061, 2.466, 20.565], [9.446, 4.208, 18.971], [6.674, 4.116, 18.316], [8.036, 7.685, 17.249], [5.574, 5.874, 18.387], [2.784, 9.461, 20.76], [4.878, 1.371, 13.596], [8.073, 4.281, 16.392], [7.707, 0.711, 22.571], [1.408, 0.668, 18.931], [4.812, 2.942, 14.819], [4.13, 4.158, 18.841], [2.456, 7.709, 22.573], [2.783, 2.464, 20.759], [6.719, 7.615, 18.76], [8.033, 9.463, 20.76], [2.717, 0.725, 17.492], [2.457, 4.211, 22.574], [2.73, 3.606, 15.146], [9.147, 0.713, 21.047], [4.152, 0.763, 18.943], [5.52, 2.474, 18.455], [4.144, 2.392, 16.872], [3.896, 0.713, 21.047], [5.265, 0.716, 22.521], [0.062, 5.967, 20.566], [8.034, 2.463, 20.758], [5.265, 7.716, 22.524], [0.135, 9.522, 18.482], [0.062, 9.466, 20.564], [3.919, 9.53, 17.045], [4.017, 5.949, 16.981], [6.562, 5.961, 22.15], [5.312, 9.465, 20.565], [4.194, 7.7, 18.849], [9.378, 7.762, 18.898], [7.707, 4.211, 22.573], [0.072, 2.528, 18.496], [10.031, 5.066, 13.115], [2.693, 4.744, 13.572], [8.281, 0.781, 17.268], [-0.072, 9.555, 15.439], [5.107, 2.004, 11.744], [5.271, 5.842, 11.439], [1.505, 2.338, 16.998], [4.639, 4.658, 13.862], [5.19, 6.848, 14.852], [0.339, 2.697, 14.88], [6.557, 0.776, 18.106], [9.201, 2.55, 16.878], [1.15, 3.978, 12.413], [5.986, 10.155, 12.949], [2.641, 7.59, 15.214], [1.393, 5.9, 16.6]]}, "run_times": ["melt and quench of 2 cells with the learned potential PET-MAD, 64 runs (160 atoms): 2,382 to 5,599 s each on 4 vCPUs (AMD EPYC, Intel Xeon).", "r²SCAN relaxation, 128 runs (160 atoms): 110 to 929 s each on 16 vCPUs (AMD EPYC, Intel Xeon).", "HSE06 single point, 4 runs (160 atoms): 426 to 671 s each on 16 vCPUs (AMD EPYC)."]}